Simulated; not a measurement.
{"formula": "YPS4", "space_group": "P-1", "property": "one free layer's structure and bands, and the energy to peel it off the crystal", "method": {"name": "r²SCAN+rVV10, with HSE06 for the gap that is marked so", "program": "dft", "known_error": "In our tests its exfoliation energies lay within the wide scatter of measurements for three crystals and 35% under the one measurement for a fourth, the gaps of 11 monolayers were on average a fifth narrower than tunnelling spectra give on a substrate (which itself narrows them), and the ionisation energies of three dichalcogenides were within 0.15 eV of the usual values on a substrate, so that with the narrow gaps their affinities came out 0.4 to 0.6 eV too large, while wide-gap BN's ionisation energy was 1.5 eV too small. Those tests were all without HSE06."}, "notes": ["Here k is in the reciprocal vectors of the layer's cell.", "The layer's values leave out spin–orbit coupling.", "The shortest contact between the crystal's layers is S–S.", "The layer was relaxed with about 14 Å of vacuum between its images, keeping its symmetry, and wasn't tested for distortions or unstable vibrations. Its cell is converged to about 0.3% by its stress, with any steps made between relaxations in fixed cells.", "The space group and the ground state are the bulk crystal's, as are the sizes of the errors in the later notes, though their warnings about the method hold for the layer too.", "The remaining notes are on the crystal's structure and ground state.", "The gap in r²SCAN+rVV10 is typically 20 to 30% too narrow, by our tests."], "caution": "Some of these results are doubtful; see the notes after them.", "structure": {"free_layer": {"layer_group_in_its_standard_setting": "p-1", "cell": {"a": 6.359, "b": 6.499, "gamma": 95.35}, "columns": ["element", "x", "y", "height_Å"], "atoms": [["Y", 0.2105, 0.7827, -0.43], ["Y", 0.7895, 0.2173, 0.43], ["P", 0.707, 0.7491, -1.428], ["P", 0.293, 0.2509, 1.428], ["S", 0.4533, 0.7289, -2.615], ["S", 0.918, 0.0013, -1.819], ["S", 0.8928, 0.5085, -1.642], ["S", 0.3799, 0.2261, -0.556], ["S", 0.6201, 0.7739, 0.556], ["S", 0.1072, 0.4914, 1.642], ["S", 0.082, 0.9987, 1.819], ["S", 0.5467, 0.2711, 2.615]], "relaxed_in": "r²SCAN+rVV10"}, "bulk_crystal": {"cell": {"a": 6.401, "b": 6.51, "c": 6.852, "alpha": 86.93, "beta": 87.51, "gamma": 84.22}, "sites": [["Y", "2i", 0.2093, 0.2118, 0.0658], ["P", "2i", 0.302, 0.7589, 0.7957], ["S", "2i", 0.0951, 0.0162, 0.7389], ["S", "2i", 0.1168, 0.523, 0.7635], ["S", "2i", 0.3796, 0.7694, 0.085], ["S", "2i", 0.4403, 0.2582, 0.3804]], "relaxed_in": "r²SCAN+rVV10", "starting_structure": "a calculated one from the Alexandria database"}}, "values": {"exfoliation_energy_meV_per_Å2": 14.3, "exfoliation_energy_meV_per_atom": 49, "layer_band_gap_eV": 2.62, "layer_gap_is_direct": false, "layer_least_direct_gap_eV": 2.78, "layer_valence_top_at": "k = (0.5, 0)", "layer_conduction_bottom_at": "Γ", "layer_band_gap_hse06_eV": 3.32, "layer_ionisation_energy_eV": 6.86, "layer_electron_affinity_eV": 4.24, "layer_magnetic_order": "none", "layer_thickness_between_outermost_nuclei_Å": 5.23, "layer_strain_when_freed_percent": {"least": -0.8, "greatest": 0.1}, "layer_spacing_in_the_crystal_Å": 6.84, "shortest_contact_between_layers_Å": 3.57}, "ground_state": {"method": "r²SCAN+rVV10", "program": "dft", "energy_above_hull_meV_per_atom": 15, "magnetic_order": "none"}, "notes_on_the_results": {"notes": ["Where the edges lie is less sure than the gap, since other valleys may come close.", "In HSE06, by the DFT code, at the same positions and without spin–orbit coupling, the layer's gap is 3.32 eV, indirect by 0.17 eV. The crystal's gap in HSE06 is 3.05 eV.", "The remaining notes are on the crystal's structure and ground state.", "The crystal lies 15 meV per atom above another structure of this formula, a measured one (COD 1536859) in space group I4_1/acd."]}, "run_times": {"this_property": ["r²SCAN+rVV10 single point, 7 runs (12 atoms, 4×4×4 k-mesh): 5 to 10 s each on 16 vCPUs (AMD EPYC), summing to 49 s.", "r²SCAN+rVV10 single point, 2 runs (12 atoms, 16 k-points, cell with vacuum): 18 to 21 s each on 4 vCPUs (AMD EPYC).", "r²SCAN+rVV10 relaxation in a fixed cell, 5 runs (12 atoms, 16 k-points, cell with vacuum): from 9 s to 15 s (both of those: 6 steps) on 16 vCPUs (AMD EPYC), summing to 60 s.", "r²SCAN+rVV10 single point with band energies, 2 runs (12 atoms, 16 k-points, cell with vacuum): 16 s (bands at 66 k-points) and 18 s (bands at 32 k-points) on 16 vCPUs (AMD EPYC).", "HSE06 single point with band energies (12 atoms, 12 k-points, bands at 2 k-points, cell with vacuum): 21 s on 32 vCPUs (AMD EPYC).", "HSE06 single point with band energies (12 atoms, 36 k-points, bands at 7 k-points): 23 s on 16 vCPUs (AMD EPYC).", "Together these used 58 vCPU-minutes."]}}